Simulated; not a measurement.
{"formula": "HgOs2F11", "space_group": "C2/m", "property": "electric field gradients and quadrupole couplings", "method": {"name": "r²SCAN", "program": "dft", "known_error": "These runs use the DFT code's usual PAW data, as the ground state did."}, "notes": ["The gradients are for atoms at rest. Vzz is the tensor's principal value of largest size. A coupling is the size of eQVzz/h, for the isotope's tabulated quadrupole moment Q (Stone, IAEA, INDC(NDS)-0833, 2021). A site's number counts its element's sites in the structure's order.", "Spin–orbit coupling is left out, which can move the gradients at and beside Hg and Os. In our tests it moved some heavy elements' by next to nothing, and Bi's in Bi₂Se₃ by over half.", "The gradients are those of the magnetic state, whose order, uneven filling of the orbitals or slight distortion can give a site a gradient or an asymmetry that the structure's symmetry forbids. Where it makes a site's atoms differ, the largest is given. An NQR line leaves out the hyperfine field of that order, which would split it.", "The gradient at Os depends on how its open d shell is filled, which spin–orbit coupling, left out here, can change. In our tests on four salts of Fe with nearly degenerate d orbitals, the splittings were mostly 1.6 to 3 times too large.", "The remaining notes are on the crystal's structure and ground state.", "The magnetic orders were compared without spin–orbit coupling, which is strong on Os, and can change which is lowest.", "r²SCAN can choose the wrong magnetic order, or give one to a crystal that really has none."], "caution": "The crystal's structure or ground state is in some doubt; see the notes after the results.", "values": {"sites": {"Hg": {"Vzz_1e21_V_per_m2": -4.95, "asymmetry": 0.4, "Vzz_axis": "at 30° to its shortest bond (to F)", "isotope": "201Hg", "quadrupole_coupling_size_MHz": 46.4, "highest_NQR_line_MHz": 23.8}, "Os1": {"Vzz_1e21_V_per_m2": 25.2, "asymmetry": 0.05, "isotope": "189Os", "quadrupole_coupling_size_MHz": 523, "highest_NQR_line_MHz": 262}, "Os2": {"Vzz_1e21_V_per_m2": 25.2, "asymmetry": 0.0, "isotope": "189Os", "quadrupole_coupling_size_MHz": 525, "highest_NQR_line_MHz": 262}, "F1": {"Vzz_1e21_V_per_m2": 19.4, "asymmetry": 0.03}, "F2": {"Vzz_1e21_V_per_m2": 19.3, "asymmetry": 0.03}, "F3": {"Vzz_1e21_V_per_m2": 17.3, "asymmetry": 0.01}, "F4": {"Vzz_1e21_V_per_m2": 17.3, "asymmetry": 0.01}, "F5": {"Vzz_1e21_V_per_m2": 14.4, "asymmetry": 0.12}, "F6": {"Vzz_1e21_V_per_m2": 14.6, "asymmetry": 0.09}, "F7": {"Vzz_1e21_V_per_m2": 13.9, "asymmetry": 0.26}, "F8": {"Vzz_1e21_V_per_m2": 13.8, "asymmetry": 0.28}}}, "structure": {"cell": {"a": 13.115, "b": 10.727, "c": 9.168, "beta": 134.32}, "sites": [["Hg", "4g", 0, 0.2465, 0], ["Os", "4i", 0.1672, 0, 0.5294], ["Os", "4i", 0.3331, 0, 0.1954], ["F", "2c", 0, 0, 0.5], ["F", "2d", 0, 0.5, 0.5], ["F", "4i", 0.1792, 0, 0.919], ["F", "4i", 0.32, 0, 0.5578], ["F", "8j", 0.0744, 0.1258, 0.3298], ["F", "8j", 0.0758, 0.375, 0.8229], ["F", "8j", 0.245, 0.377, 0.2671], ["F", "8j", 0.2461, 0.1235, 0.2244]], "relaxed_in": "r²SCAN", "starting_structure": "a calculated one from the Alexandria database"}, "ground_state": {"method": "r²SCAN", "program": "dft", "energy_above_hull_meV_per_atom": 32, "magnetic_order": "antiferromagnetic"}, "notes_on_the_results": {"notes": ["We haven't compared a gradient at Hg, Os1 and Os2 with measurement, so the known error doesn't cover it.", "The remaining notes are on the crystal's structure and ground state.", "The crystal's relaxation began in space group I4/mcm with 28 atoms in the primitive cell, and didn't keep that symmetry.", "Against the structure on which the magnetic orders were first compared, the lowest one's relaxation strains the crystal by up to 1.2% and shifts atoms by up to 0.40 Å.", "Without a U, the gap in r²SCAN of a compound with moments on an open d shell can be several times too narrow."]}, "run_times": {"this_property": ["r²SCAN single point with electric field gradients (56 atoms, 48 k-points, spin-polarised): 2.8 min on 16 vCPUs (Intel Xeon)."]}}